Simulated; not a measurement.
{"formula": "BaPdNpS3", "space_group": "P2_1/m", "property": "Bader charges", "method": {"name": "r²SCAN, with Bader's analysis of the density", "program": "our DFT code", "known_error": "In our tests on over 100 crystals, our DFT code's and VASP's mean charges of an element differed by 0.01 e in the median, and by about 0.3 e at most, in perchlorates, where our DFT code's match a calculation with all the electrons."}, "notes": ["Sites are numbered by element in the order of the structure's list, and are given only where an element's atoms differ by 0.05 e or more.", "A Bader charge is not an oxidation state: in a salt it's usually smaller, and in an alloy it also counts how the atoms share the space.", "Our own script averages the atoms' charges, and gives any maximum of the density on a bond between two like atoms of a non-metal or metalloid to those atoms.", "Electrons between the atoms, as in an electride, count as an atom's unless the density has a maximum there.", "The values leave out spin–orbit coupling.", "The remaining notes are on the crystal's structure and ground state.", "A partly filled 5f shell has several states in r²SCAN, and a calculation can end in one that is up to 0.1 eV per atom above the lowest, with another gap and another ranking of the magnetic orders. In our tests, r²SCAN's volumes for metals with moments on uranium, plutonium or americium ran from 6% too small to 15% too large.", "The ground state's moments on neptunium are the spins alone, without the orbital moments that spin–orbit coupling brings. The real moments on neptunium, and their order, may be quite different, and in many such metals they vanish.", "DFT can miss strong correlation in the 5f bands of neptunium, so the real states at the Fermi level may be quite different.", "r²SCAN can give a metal moments that are too large, or that the real one lacks, and can choose the wrong order."], "structure": {"cell": {"a": 8.531, "b": 4.081, "c": 9.122, "beta": 107.35}, "sites": [["Ba", "2e", 0.2019, 0.25, 0.2399], ["Pd", "2e", 0.1032, 0.25, 0.5595], ["Np", "2e", 0.6844, 0.25, 0.1692], ["S", "2e", 0.1079, 0.25, 0.8635], ["S", "2e", 0.55, 0.25, 0.8481], ["S", "2e", 0.7641, 0.25, 0.4757]], "relaxed_in": "r²SCAN", "starting_structure": "a calculated one from the Alexandria database"}, "values": {"mean_charges_e": {"Ba": 1.47, "Pd": 0.0, "Np": 1.92, "S": -1.13}, "charges_of_unlike_sites_e": {"S1": -1.25, "S2": -1.27, "S3": -0.88}, "mean_basin_volumes_Å3": {"Ba": 26.9, "Pd": 18.5, "Np": 19.8, "S": 28.7}}, "ground_state": {"method": "r²SCAN", "program": "our DFT code", "energy_above_hull_meV_per_atom": 31, "magnetic_order": "antiferromagnetic"}, "run_times": {"this_property": ["Our DFT code, r²SCAN single point with Bader charges (24 atoms, 144 k-points, spin-polarised): 6.1 min on 16 vCPUs (Intel Xeon)."]}}